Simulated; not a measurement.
{"formula": "Ti2AlC", "space_group": "P6_3/mmc", "property": "sound speeds, the Debye temperature, and rough estimates of the thermal conductivity", "method": {"name": "Christoffel's equation for sound, starting from the crystal as relaxed in revTPSS", "program": "VASP 6.6.1", "run_in": "revTPSS", "by_quantity": ["Debye temperature, longitudinal speed of sound, transverse speed of sound: revTPSS, from the elastic constants"], "in_general": "The elastic constants, from strained cells in the ground state's own method, give the speeds and the Debye temperature. Cahill's model gives the conductivity of a glass, and Slack's formula a rough one for the crystal, with no scattering calculated and the anharmonicity guessed from Poisson's ratio. In our test on 51 measured crystals, with r²SCAN's elastic constants, Slack's was typically off by a factor of 2.6, either way. The ground state's own program gives the stresses. Our own scripts fit the elastic constants to them, and apply the published formulas."}, "values": {"longitudinal_sound_speed_of_a_polycrystal_in_km/s": 8.71, "shear_sound_speed_of_a_polycrystal_in_km/s": 5.47, "Debye_mean_of_the_sound_speeds_in_km/s": 6.02, "highest_sound_speed_in_any_direction_in_km/s": 8.86, "lowest_sound_speed_in_any_direction_in_km/s": 5.41, "acoustic_impedance_of_a_polycrystal_in_MRayl": 35.5, "Debye_temperature_from_the_elastic_constants_in_K": 749, "least_lattice_thermal_conductivity_at_300_K_by_Cahill's_model_in_W/(m_K)": 1.4, "lattice_thermal_conductivity_at_300_K_by_Slack's_formula_in_W/(m_K)": null}, "structure": {"cell": {"a": 3.048, "c": 13.659}, "sites": [["Ti", "4f", "1/3", "2/3", 0.584], ["Al", "2c", "1/3", "2/3", 0.25], ["C", "2a", 0, 0, 0]], "relaxed_in": "revTPSS", "starting_structure": "a calculated one from the Materials Project"}, "notes_on_the_results": {"notes": ["Sound, from the elastic constants by VASP's revTPSS: in a polycrystal 8.71 km/s lengthwise and 5.47 in shear, from a bulk modulus of 146 GPa, a shear modulus of 122 GPa and a density of 4.07 g/cm³. Its acoustic impedance is 35.5 MRayl.", "The three waves' speeds in km/s are 8.86, 5.59 and 5.41 along a; 8.43, 5.41 and 5.41 along c. Over all directions they range from 5.41 to 8.86.", "Debye temperature: 749 K, from a mean speed of 6.02 km/s, which is over the single crystal's directions and weights the slowest waves most.", "Cahill's model gives 1.40 W/(m K) at 300 K for the conductivity that its lattice would have as a glass, which is roughly the least that it could have.", "In revTPSS it is a metal, whose electrons carry and scatter heat, so Slack's estimate is left out."]}, "run_times": {"this_calculation": ["The learned potential PET-OMat, finite-difference Hessian to precondition DFT's relaxation, 4 runs (8 atoms): 11 to 13 s each on 4 vCPUs (AMD EPYC), summing to 49 s.", "VASP, revTPSS relaxation in a fixed cell for the elastic constants, 2 runs (8 atoms, 2,420 k-points, 3 steps): 5.3 to 6.0 min each on 16 vCPUs (AMD EPYC).", "VASP, revTPSS relaxation in a fixed cell for the elastic constants, 2 runs (8 atoms, 2,420 k-points, 3 steps): 17 to 43 min each on 32 vCPUs (AMD EPYC).", "Together these used 35 vCPU-hours."]}}